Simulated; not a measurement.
{"fragment": "CH3CHI", "formula": "C2H4I", "covered_by": "Cl*, 6 in the cell, or 5.9 a nm²", "face": "Ru(0001)", "about": "Part of a network of reactions for the thermal atomic layer deposition of Ru on itself. The slab was cut from the crystal at rev-vdW-DF2's lattice (a = 2.711, c = 4.276 Å), and is 6.4 Å thick, with its lowest 50% of atoms held. In rev-vdW-DF2's tests of this slab with Cl, CO and an adatom, a finer k-mesh than the energies' moved an energy of adsorption by up to 0.01 eV (0.5%), a wider cell (where the site was the same) by 0.01 eV (0.6%), and more held layers by 0.07 eV (3.3%), where the percentages are of those energies' mean size.", "method": "Plane-wave PAW DFT in our DFT code. rev-vdW-DF2 made the structures and vibrations, from starts that learned potentials proposed, and r²SCAN+rVV10, optB88-vdW and RPBE are single points on those structures. optB88-vdW is close kin to rev-vdW-DF2, so their agreement shows little. RPBE has no dispersion, so it binds large fragments too weakly, to the slab and to each other. A star marks what is adsorbed. Energies are electronic, with no zero-point energy unless they say so. PET-MAD ran with D3 dispersion. The slab is Ru64, with its lowest 32 atoms held, in a cell of 1.02 nm² by 25 Å, with a dipole correction. Its k-mesh is 2×2 shifted for structures and 3×3 shifted for energies, which are extrapolated from a Gaussian smearing of 0.2 eV. Each energy had a search for lower electronic states. rev-vdW-DF2's also tested for a magnet, and the other methods have spin only where it found one. In a bond or a structure the slab's atoms are marked (s) and the layer's (l), and z is from the slab's highest atom under the layer alone. Atoms count as bonded within 1.22 times the sum of their covalent radii plus 0.1 Å, and hollows of different stacking aren't told apart. Wavenumbers are with the slab held still, so by the reduced mass the stretch of a bond to one of its atoms is too low, by up to about half where that atom is much the lighter. The layer is held still too, so the stretch of a heavy atom's bond to one of its light atoms can be several times too low. The layer's copies are spectators, and whatever the equation names is added to them. Every structure has that same count, which stay whole on the slab but are arranged anew, and its energy is taken against the layer alone, as its own search arranged it, which needn't be the lowest way. What is added can squeeze the spectators into the rest of a small cell, which can cost more than on a wide face at this coverage. Only a metal atom that is added, bare or in a complex, may bond to spectators, and not if one of its ligands is their like. Any other bond to one counts as another species, and so as another step. Whether such a layer would form, or last at a process's temperature, isn't tested here.", "the_layer_alone_in_rev-vdW-DF2": {"copies_by_their_bonds": {"Cl to 3 Ru": 4, "Cl to 2 Ru": 2}}, "known_errors": ["Against 9 binding energies of H, O and small molecules on Ru, Rh and Ir, derived from measurements, the mean absolute error was 0.33 eV (29% of the mean size) in rev-vdW-DF2, 0.49 (43%) in r²SCAN+rVV10, 0.33 (29%) in optB88-vdW and 0.29 (25%) in RPBE. In rev-vdW-DF2, all of them were too strong. RPBE's error is mostly that of NH₃ and two alkanes, which it binds too weakly or not at all. In rev-vdW-DF2, 7 differences between them of over 0.2 eV (0.61 on average) were 25% off, and 100% had the right sign. So rev-vdW-DF2 missed our pass mark (0.2 eV and 25%, with differences under 50% off and 85% right in sign). Trends between faces are barely tested. No measured case had a halogen, a precursor or a large ligand, or was on Mo or a compound.", "That check is of clean faces. Among spectators only two values were checked, water's binding among O on Ru and CO's barrier to burning among O on Rh (with 0.44 of a layer, against the measured 0.5), and the mean absolute error was 0.18 eV (20% of the mean size) in rev-vdW-DF2, 0.33 (37%) in r²SCAN+rVV10, 0.18 (21%) in optB88-vdW and 0.27 (30%) in RPBE. These are too few for a pass.", "A lower arrangement may exist. A fragment that is no step's reactant has seldom had such a start.", "Of 161 random states and tops on covered faces, a search twice as long from another seed found one lower by over 0.1 eV for 29 (18%), by 1.12 eV at most, and only a higher one for 25. It found one for 1 of the 2 that had none.", "In 14 random cases with no spin in the narrower cells, VASP's r²SCAN+rVV10 gave the saddles' heights over their two ends within 0.008 eV of this program's on average (1.0% of their mean size), and 0.04 eV at worst."], "search": "The learned potential PET-MAD relaxed 72 starts, and then 32 changes to the lowest. Some were set aside, as it broke up (7 starts); it bonded to a spectator (7 starts). Another learned potential relaxed the lowest again. DFT relaxed 5 of the proposed structures.", "reaction": "2 CH4(g) + HI(g) → CH3CHI* + 2.5 H2(g)", "its_energy_eV": {"covered": {"rev-vdW-DF2": 0.82, "r²SCAN+rVV10": 0.89, "optB88-vdW": 0.73, "RPBE": 2.49, "range": "1.76 eV, 143% of their mean size (0.16 eV without RPBE)", "signs": "agree"}}, "in_rev-vdW-DF2": {"bonded": "C to 1 Ru; I to 2 Ru", "bonds_to_the_slab_Å": {"C5–Ru(s)": [2.09], "I7–Ru(s)": [2.7, 2.78]}, "own_bonds_Å": {"C1–H2": 1.1, "C1–H3": 1.1, "C1–H4": 1.1, "C1–C5": 1.5, "C5–H6": 1.1, "C5–I7": 2.37}, "bader_charge_e": -0.02, "bader_charges_e": {"C1": 0.02, "H2": 0.04, "H3": 0.03, "H4": 0.01, "C5": -0.27, "H6": 0.06, "I7": 0.1}, "work_function_eV": {"the_layer_alone": 5.26, "with_it": 4.94}, "wavenumbers_cm-1": "62 70 119 133 156 236 248 314 417 898 938 974 1046 1226 1337 1402 1427 2921 2967 3006 3049", "to_the_nearest_spectators_Å": ["H3–Cl(l) 2.58", "H6–Cl(l) 2.70", "H2–Cl(l) 2.72"], "structure_Å": "C1 0.00 0.00 3.18; H2 0.76 -0.80 3.19; H3 0.52 0.94 2.98; H4 -0.44 0.03 4.20; C5 -1.01 -0.38 2.14; H6 -1.56 -1.28 2.45; I7 -2.89 1.04 2.36; Ru(s) -0.89 -0.23 0.06; Ru(s) -2.25 2.09 -0.04; Ru(s) -3.60 -0.20 -0.02; Cl(l) 1.03 3.29 2.04; Cl(l) -0.32 -3.64 2.05; Cl(l) 3.16 -0.96 1.93"}, "notes": ["So that value says nothing of the layer's effect, and isn't given."], "run_times": ["a search for a fragment's layers with the learned potential PET-MAD (77 atoms): 969 s on 16 vCPUs (AMD EPYC).", "anneals by molecular dynamics, and relaxations with a learned potential, and not DFT (70 atoms): 92 s on one shared H100.", "relaxations with a learned potential, and not DFT, 2 runs (70 to 77 atoms): 1 s each on one shared H100.", "rev-vdW-DF2 relaxation of a slab in our DFT code, 9 runs (70 to 77 atoms): 33 to 254 s each on 16 vCPUs (AMD EPYC, Intel Xeon).", "rev-vdW-DF2 single point on a slab in our DFT code, with a search for lower electronic states, 5 runs (70 to 77 atoms): 27 to 1,035 s each on 16 vCPUs (AMD EPYC, Intel Xeon).", "a search for a fragment's poses with the learned potential PET-MAD (71 atoms): 706 s on 16 vCPUs (AMD EPYC).", "a search for a fragment's poses among spectators with the learned potential PET-MAD (77 atoms): 466 s on 16 vCPUs (Intel Xeon).", "r²SCAN+rVV10 single point on a slab in our DFT code, with a search for lower electronic states, 2 runs (70 to 77 atoms): 141 to 255 s each on 16 vCPUs (AMD EPYC, Intel Xeon).", "optB88-vdW single point on a slab in our DFT code, with a search for lower electronic states, 2 runs (70 to 77 atoms): 41 to 85 s each on 16 vCPUs (AMD EPYC, Intel Xeon).", "RPBE single point on a slab in our DFT code, with a search for lower electronic states, 2 runs (70 to 77 atoms): 38 to 112 s each on 16 vCPUs (AMD EPYC, Intel Xeon).", "rev-vdW-DF2 force constants of an adsorbate by finite differences in our DFT code, 2 runs (77 atoms): 291 to 1,090 s each on 16 vCPUs (AMD EPYC, Intel Xeon)."]}